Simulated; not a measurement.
{"formula": "TiNiRuRh", "space_group": "Pmmm", "property": "orbital make-up of the electronic states", "method": {"name": "r²SCAN, with Löwdin's projections of the states", "program": "our DFT code", "known_error": "In our tests on 61 crystals, our DFT code and VASP agreed within 0.05 eV on a centre and 1 point on a share nine times in ten, but another choice of orbitals often changes a share by 10 to 60% of itself, and typically moves a centre by 0.1 eV, or by 0.3 for an early metal's d and 0.7 for a metal's p."}, "notes": ["Our DFT code projects the states on free atoms' orbitals, made orthogonal by Löwdin's method, and our own script averages over energy, so counts and shares are approximate.", "A shell's centre is the mean energy of the middle 80% of its filled states, over all its element's atoms, and its marks are the means around their 10% and 90% points. Its count includes its share of the bonds, so a formally empty shell has one too.", "Energies are from the Fermi level, and states are counted down to −12 eV, or −17 for Ti 3d. A shell may have gaps between its marks, so its centre is a mean and needn't be a level. Weight in a distant band can pull a mark far out, and the centre too.", "Densities of states are of both spins, and are converged to about 5%, except beside narrow peaks and in dips. Those at the Fermi level are averaged over about 0.1 eV, so beside a steep edge they take in its tail.", "The rest of the states lies in shells that aren't named, such as most elements' outer s, or in no orbital, as between the atoms. Most metals' empty p shells aren't projected on, so their neighbours' counts and shares take in part of that weight."], "structure": {"cell": {"a": 3.591, "b": 3.796, "c": 3.852}, "sites": [["Ti", "1a", 0, 0, 0], ["Ni", "1g", 0, 0.5, 0.5], ["Ru", "1f", 0.5, 0.5, 0], ["Rh", "1d", 0.5, 0, 0.5]], "relaxed_in": "r²SCAN", "starting_structure": "a calculated one from the Alexandria database"}, "values": {"filled_shells": {"Ti 3d": {"electrons_per_atom": 2.8, "centre_eV": -2.46, "lower_mark_eV": -4.7, "upper_mark_eV": -0.5}, "Ni 3d": {"electrons_per_atom": 8.7, "centre_eV": -2.02, "lower_mark_eV": -3.9, "upper_mark_eV": -0.8}, "Ru 4d": {"electrons_per_atom": 7.4, "centre_eV": -2.61, "lower_mark_eV": -4.7, "upper_mark_eV": -0.6}, "Rh 4d": {"electrons_per_atom": 8.3, "centre_eV": -3.13, "lower_mark_eV": -4.8, "upper_mark_eV": -1.0}}, "states_at_the_fermi_level_per_eV_per_atom": 0.89, "mean_states_per_eV_per_atom_in_ranges_from_the_fermi_level": {"−1.5 to 0 eV": 1.36, "−0.3 to 0 eV": 0.94, "0 to 0.3 eV": 0.88, "0 to 1.5 eV": 0.55}, "shares_at_the_fermi_level_percent": {"Ru 4d": 35, "Rh 4d": 17, "Ti 3d": 16, "Ni 3d": 16, "the rest": 16}, "states_at_the_fermi_level_per_eV_per_atom_of_its_element": {"Ti 3d": 0.59, "Ni 3d": 0.56, "Ru 4d": 1.25, "Rh 4d": 0.62}}, "ground_state": {"method": "r²SCAN", "program": "our DFT code", "energy_above_hull_meV_per_atom": 83, "magnetic_order": "none"}, "notes_on_the_results": {"notes": ["Within 1.5 eV of the Fermi level the density of states, per eV and atom and averaged over about 0.1 eV, is highest (2.01) at −1.20 eV. Within 1.5 eV of the Fermi level it is lowest (0.13) at +1.10 eV."]}, "run_times": {"this_property": ["Our DFT code, r²SCAN single point with density of states (4 atoms, 810 k-points, 5,202-point k-mesh for the density of states): 36 s on 4 vCPUs (Intel Xeon)."]}}